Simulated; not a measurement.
{"formula": "BaLa2TeO7", "space_group": "P2_1/c", "property": "refractive index and optical absorption", "method": {"name": "r²SCAN by independent particles, moved to HSE06's gap, without excitons, local fields, phonons or spin–orbit coupling", "program": "dft", "known_error": "In our tests on 54 crystals with direct gaps over 1.2 eV, it missed the refractive index measured below the gap by 3% on average, while Abbe numbers were about a quarter too high, and absorption near the edge was often only half the measured."}, "notes": ["If p, d or f levels of Te form a band edge, spin–orbit coupling mixes them, which can brighten a weak or forbidden transition, though not one that parity forbids, and can shrink the spread between polarisations. r²SCAN misplaces the f levels of La, so the transitions from or to them are unreliable.", "The remaining notes are on the crystal's structure and ground state.", "The gap in r²SCAN is typically 20 to 30% too narrow, by our tests."], "structure": {"cell": {"a": 8.933, "b": 5.83, "c": 12.974, "beta": 105.3}, "sites": [["Ba", "4e", 0.0155, 0.0175, 0.3644], ["La", "4e", 0.302, 0.5117, 0.4186], ["La", "4e", 0.4346, 0.0103, 0.631], ["Te", "4e", 0.2185, 0.0212, 0.1628], ["O", "4e", 0.0019, 0.014, 0.1556], ["O", "4e", 0.1935, 0.2428, 0.0469], ["O", "4e", 0.2043, 0.737, 0.5658], ["O", "4e", 0.2433, 0.2171, 0.758], ["O", "4e", 0.2609, 0.6791, 0.7864], ["O", "4e", 0.4403, 0.0339, 0.1782], ["O", "4e", 0.4949, 0.2364, 0.4931]], "relaxed_in": "r²SCAN", "starting_structure": "a guess, made by putting other elements into another crystal's structure, and relaxing or resizing it with learned potentials"}, "values": {"refractive_index_at_long_wavelengths": 1.97, "electronic_permittivity": 3.9, "refractive_index_at_589_nm": 2.01, "refractive_index_at_589_nm_by_polarisation": {"at 4° from a": 1.99, "along b": 2.01, "nearly perpendicular to the ab plane": 2.02}, "birefringence_at_long_wavelengths": 0.026, "birefringence_at_589_nm": 0.027, "abbe_number": 43, "onset_of_direct_absorption_at_1_per_μm_eV": 5.33, "onset_above_band_gap_eV": 0.35, "onset_of_direct_absorption_at_10_per_μm_eV": 5.8, "direct_absorption_at_589_nm_per_μm": 0, "efficiency_of_an_ideal_solar_cell_0.5_μm_thick_by_direct_absorption_percent": 0.0}, "ground_state": {"method": "r²SCAN", "program": "dft", "energy_above_hull_meV_per_atom": 0, "magnetic_order": "none"}, "notes_on_the_results": {"notes": ["Every transition is moved up by 1.06 eV, which makes the least direct gap 5.08 eV, as in HSE06. The band gap in HSE06 is 4.98 eV, and without phonons nothing is absorbed between the two.", "The transition across r²SCAN's least direct gap, at Γ, is weak: its Kane energy 2|p|²/m is 0.16 eV, as a mean over polarisations. The first transition at that point whose mean Kane energy is 1 eV or more lies 0.53 eV higher.", "Some polarisation reaches 1 per μm at 5.25 eV, and at 5.40 eV all of them do, a spread of 0.15 eV. The first polarisation lies along b and the last at 34° from c, 90° apart.", "Up to 12 eV, the mean ε₂, smoothed by 0.1 eV, has a peak of 8.3 at 10.3 eV.", "The onsets share the error of HSE06's gap. In our tests on crystals other than halides to which it gave 4 to 6 eV, HSE06 missed 14 measured band gaps by 0.4 eV on average, nearly always too narrow, and 28 edges of absorption by as much, either way."]}, "run_times": {"this_property": ["HSE06 single point with band energies (44 atoms, 12 k-points, bands at 7 k-points): 62 s on 32 vCPUs (AMD EPYC).", "r²SCAN single point with independent-particle optics (44 atoms, 32 k-points, 16-point k-mesh for the optics, 433 bands, k·p interpolation between the k-points): 1.8 min on 16 vCPUs (AMD EPYC).", "r²SCAN single point with independent-particle optics (44 atoms, 32 k-points, 1 k-point for the optics, 193 empty bands): 50 s on 16 vCPUs (AMD EPYC).", "Together these used 75 vCPU-minutes."]}}